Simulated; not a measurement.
{"subject": "InAs with Zn on 3.12% of the In sites (5.6×10²⁰ cm⁻³)", "series": ["Dopants on 3.12% of the In sites of InAs (5.6×10²⁰ cm⁻³)", "Zn on In in InAs"], "host": {"name": "InAs", "space_group": "F-43m", "conventional_vectors_ang": {"a": [6.082, 0.0, 0.0], "b": [0.0, 6.082, 0.0], "c": [0.0, 0.0, 6.082]}, "about": "Its lattice was relaxed beforehand in our DFT code, with r²SCAN+rVV10.", "conduction_edge_at": "Γ", "valence_edge_at": "Γ"}, "cell": {"about": "One neutral dopant in a periodic cell with the undoped lattice, so the dopants form an ordered array, all of them substitutional, with no pairs, clusters or compensating defects. It doesn't show whether so much can be dissolved, or how much of it would be active in a real sample. In particular, one neutral dopant can't form a negative DX centre by taking another's electron.", "formula": "In31As32Zn", "nearest_dopants_apart_ang": 12.2, "vectors_ang": [[12.165, 0.0, 0.0], [0.0, 12.165, 0.0], [0.0, 0.0, 12.165]]}, "structure": {"method": "r²SCAN in VASP 6.6.1 (our patched build), on a k-mesh of 3×3×3, through Γ, with our own optimiser. PBEsol first relaxed 6 starts with no symmetry in a cell of 64 atoms: the dopant on its site, with its neighbours moved out or in, with a bond broken in either of two ways, and shaken. r²SCAN then relaxed the lowest few there, each with the symmetry that it nearly had, and the best once more with no symmetry and a bond stretched. A form with less symmetry is taken only if it's lower by about 0.03 eV. In r²SCAN, a dopant whose valence differs from the replaced atom's began with a moment, and unless one is given lost it, or was lower without it. A hybrid's own relaxation, which wasn't run, might trap a carrier that this leaves free.", "site": "In site, beside 4 As", "point_group": "-43m", "keeps_the_site's_symmetry": true, "dopant's_move_ang": 0.0, "bonds_ang": ["As 2.479", "As 2.479", "As 2.479", "As 2.479"], "the_replaced_atom's_bonds_ang": ["As 2.634", "As 2.634", "As 2.634", "As 2.634"], "atoms_near_the_dopant_ang": ["Zn 0.000 0.000 0.000", "As 1.431 1.431 1.431", "As 1.431 -1.431 -1.431", "As -1.431 1.431 -1.431", "As -1.431 -1.431 1.431"]}, "lattice_strain": {"method": "r²SCAN in VASP 6.6.1 (our patched build): the doped cell's stress, less the undoped cell's and corrected for the plane waves' cutoff and the forces left on its atoms, over the host's stiffness. This is the strain that would free the cell, to first order, averaged over the dopant's orientations. It includes the free carriers' own effect. The bands below are at the undoped lattice, and the gap's further change is the undoped host's under this strain, in r²SCAN.", "known_error": "Against measured lattices, for 17 dopants in Si, Ge, diamond, GaAs, GaSb and two oxides, the median error in the strain over the dopants' density was 0.25 Å³, or 9%, with every sign right, which passed our check. In those oxides, Nb's in SrTiO₃ was 1% too large, and Sn's in In₂O₃ 37% too small. It has no layered host.", "mean_linear_strain_percent": -0.256, "linear_strain_over_the_dopants'_density_ang3": -4.61, "gap's_further_change_eV": 0.042}, "bands": {"method": "Each method is a self-consistent run in VASP 6.6.1 (our patched build) on the structure above, with a Gaussian smearing of 0.08 eV and no spin–orbit coupling. Our own script unfolds its orbitals by projecting them on the host's Bloch states. A doped cell's band edge is where most of the weight of the host's edge state has gone, so the dopant's own states may lie in the gap beyond it. Where the dopant splits degenerate states, an edge or valley is the mean of those that fold onto one k-point of the cell. Changes are from the same cell with no dopant, and an edge's own shift is against the mean potential at the cores of the host's atoms beyond the dopant's neighbours. A share on an atom is that of the weight within all the atoms' spheres. Carriers count as free where over half of their orbital (or 35%, if that gives a whole number of them) lies on the host's few states nearest the edge, or nearly all on its nearest dozen, and the edge itself holds some. Two filled orbitals that share one such state evenly count as one. The plane waves reach 430 eV, with the PAW files As_GW, In_d_GW and Zn_GW. The undoped host's Fermi surface for that many carriers comes from fine k-meshes of its primitive cell, in the same method, at 0 K, and gives the rigid bands' values. The unfolded band's shift and slope at 4 pairs of k-points then give the values with the dopant, and those with the same carriers in a uniform background in its place. Those points lie away from the array's Bragg planes, on HSE06's surface for the nearest of 0.5, 1, 2 or 3 carriers in the cell. An ordered array also slows an orbital just by mixing in the host's states that it folds nearby, as a random alloy wouldn't. So the slope is divided by that which the same mixture of up to 14 of the nearest would have in the rigid bands. The Fermi level and the edges keep the array's repulsion between those states, except among nearly level ones, whose mean is taken. The optical mass is ne²/ε₀ωp², with ωp unscreened, so a measured plasma edge lies lower by about √ε∞. It has no enhancement by phonons. None of these functionals has the carriers' dynamical screening, which narrows a real doped crystal's gap, and only the hybrid has part of their exchange. The absorption edge is the lowest vertical transition that the carriers don't block, whether or not it's allowed, with no excitons or band tails. The band that holds no carriers is taken to shift as its edge does. The array folds host states near the valence edge onto each other, and the dopant's self-consistent potential mixes them. The scattering potential is the root-mean-square matrix element between those that first become nearly level, about 0.24 eV from the edge and 0.52 Å⁻¹ apart, times the cell's volume. Where a second band is nearly level at the same wavevector, the mean includes the element with it too, which may be zero by symmetry. In the Born approximation the rate of scattering between them goes as its square. It isn't a mobility, and says nothing of scattering between other states. It's left out where the dopant mixes them strongly with further levels.", "known_error": "The masses missed our check against measured plasma energies: for 10 pairs of host and dopant, HSE06's median error was 32%, and the meta-GGAs' 19 to 34%. In HSE06, Mo in In₂O₃ got no mass, and counts as a miss. P in Ge was within 1%, Sn in In₂O₃ about 10% too light, C in GaAs 45% too heavy, and Nb in SrTiO₃ 65% too light. Two labs' masses for Al in ZnO themselves differ by a factor of 1.8. The rise of the absorption edge, or of the Fermi level over the valence edge, missed our check: for 10 donors in oxides and GaN, HSE06's was always above the measured one, by a median of 0.24 eV, or 82%, and the meta-GGAs' by 0.23 to 0.29 eV. It had the right order in 39 of the 41 pairs of one lab's samples that differ by over 0.05 eV. The gap's narrowing by carriers missed our check: for Si in β-Ga₂O₃ and Zn in GaAs, HSE06 gave only about 12% of that inferred from measurements, and the meta-GGAs about 5%. In our tests on F in ZnO and Al in Si, a cutoff of 620 eV with finer grids moved the meta-GGAs' change of gap, Fermi level and mass by at most 1%. For Al in 54 atoms of Si, a finer k-mesh moved HSE06's by 3%, 1% and under 1%. The array's shape matters. For 147 dopants in two shapes of cell, scaled to one concentration, r²SCAN's change of gap differed by a median of 0.012 eV (28% of it), and for one in ten by over 0.04 eV, or more than its own size. Between two shapes of cell, for 120 donors and acceptors in r²SCAN, the dopant's effect on the Fermi level differed by a median of 0.006 eV (2% of its depth), and for one in ten by over 0.04 eV (9%). Its effect on the mass differed by under 4% of the mass for nine in ten. ", "HSE06, a screened hybrid": {"k_mesh": "2×2×2, shifted off Γ", "spin": "It was run without spin.", "outcome": "Each dopant gives 1 free hole to the host's valence band, or 5.6×10²⁰ cm⁻³.", "undoped_gap_eV": 0.385, "gap_change_eV": -0.011, "conduction_edge": {"shift_eV": 0.055, "weight_kept_percent": 100, "on_the_dopant_percent": 1.3}, "valence_edge": {"shift_eV": 0.066, "weight_kept_percent": 99, "on_the_dopant_percent": 1.0}, "free_holes": {"with_the_dopant": {"fermi_level_below_the_valence_edge_eV": 0.19, "fermi_level_below_the_conduction_edge_eV": 0.564, "absorption_edge's_rise_eV": 0.352, "optical_mass_in_electron_masses": 0.443, "unscreened_plasma_energy_eV": 1.31}, "undoped_in_a_uniform_background": {"gap_change_eV": -0.008, "fermi_level_below_the_valence_edge_eV": 0.193, "absorption_edge's_rise_eV": 0.359, "optical_mass_in_electron_masses": 0.44, "unscreened_plasma_energy_eV": 1.32}, "undoped_with_rigid_bands": {"fermi_level_below_the_valence_edge_eV": 0.19, "absorption_edge's_rise_eV": 0.364, "optical_mass_in_electron_masses": 0.442, "unscreened_plasma_energy_eV": 1.32, "states_at_the_fermi_level_per_eV_cm3": 4.5e+21}}, "band_at_the_fermi_surface": {"slope_over_the_undoped_band's": 1.0, "at_each_pair_of_k_points": [1.0, 1.0, 0.99, 0.99], "with_only_the_seven_nearest_put_down_to_the_array": 0.99, "with_the_array's_own_slowing": 0.99, "weight_kept_percent": 99, "on_the_dopant_percent": 1.2, "mostly_in_its_shell": "d", "on_the_replaced_atom_when_undoped_percent": 0.8}, "scattering_potential_for_holes_eV_ang3": 27.0}, "r²SCAN, a meta-GGA": {"k_mesh": "6×6×6, shifted off Γ", "spin": "It was run without spin.", "outcome": "Each dopant gives 1 free hole to the host's valence band, or 5.6×10²⁰ cm⁻³.", "gap_change_eV": 0.005, "conduction_edge": {"shift_eV": 0.054, "weight_kept_percent": 100, "on_the_dopant_percent": 1.2}, "valence_edge": {"shift_eV": 0.049, "weight_kept_percent": 99, "on_the_dopant_percent": 1.2}, "free_holes": {"with_the_dopant": {"fermi_level_below_the_valence_edge_eV": 0.178, "fermi_level_below_the_conduction_edge_eV": 0.317, "absorption_edge's_rise_eV": 0.355, "optical_mass_in_electron_masses": 0.469, "unscreened_plasma_energy_eV": 1.28}, "undoped_in_a_uniform_background": {"gap_change_eV": 0.01, "fermi_level_below_the_valence_edge_eV": 0.181, "absorption_edge's_rise_eV": 0.364, "optical_mass_in_electron_masses": 0.466, "unscreened_plasma_energy_eV": 1.28}, "undoped_with_rigid_bands": {"fermi_level_below_the_valence_edge_eV": 0.182, "absorption_edge's_rise_eV": 0.354, "optical_mass_in_electron_masses": 0.463, "unscreened_plasma_energy_eV": 1.29, "states_at_the_fermi_level_per_eV_cm3": 4.7e+21}, "rigid_bands'_change_with_spin_orbit_coupling": {"fermi_level's_depth_eV": 0.095, "optical_mass_percent": 25}}, "band_at_the_fermi_surface": {"slope_over_the_undoped_band's": 0.99, "at_each_pair_of_k_points": [0.99, 0.99, 0.99, 0.99], "with_only_the_seven_nearest_put_down_to_the_array": 0.99, "with_the_array's_own_slowing": 0.98, "weight_kept_percent": 98, "on_the_dopant_percent": 1.4, "mostly_in_its_shell": "d", "on_the_replaced_atom_when_undoped_percent": 0.8}, "scattering_potential_for_holes_eV_ang3": 28.0}, "TASK, a meta-GGA made for band gaps": {"k_mesh": "6×6×6, shifted off Γ", "spin": "It was run without spin.", "outcome": "Each dopant gives 1 free hole to the host's valence band, or 5.6×10²⁰ cm⁻³.", "gap_change_eV": 0.003, "conduction_edge": {"shift_eV": 0.059, "weight_kept_percent": 100, "on_the_dopant_percent": 1.3}, "valence_edge": {"shift_eV": 0.056, "weight_kept_percent": 99, "on_the_dopant_percent": 1.3}, "free_holes": {"with_the_dopant": {"fermi_level_below_the_valence_edge_eV": 0.184, "fermi_level_below_the_conduction_edge_eV": 0.86, "absorption_edge's_rise_eV": 0.35, "optical_mass_in_electron_masses": 0.457, "unscreened_plasma_energy_eV": 1.3}, "undoped_in_a_uniform_background": {"gap_change_eV": 0.012, "fermi_level_below_the_valence_edge_eV": 0.187, "absorption_edge's_rise_eV": 0.363, "optical_mass_in_electron_masses": 0.454, "unscreened_plasma_energy_eV": 1.3}, "undoped_with_rigid_bands": {"fermi_level_below_the_valence_edge_eV": 0.188, "absorption_edge's_rise_eV": 0.351, "optical_mass_in_electron_masses": 0.451, "unscreened_plasma_energy_eV": 1.3, "states_at_the_fermi_level_per_eV_cm3": 4.5e+21}}, "band_at_the_fermi_surface": {"slope_over_the_undoped_band's": 0.99, "at_each_pair_of_k_points": [0.99, 0.99, 0.99, 0.99], "with_only_the_seven_nearest_put_down_to_the_array": 0.98, "with_the_array's_own_slowing": 0.98, "weight_kept_percent": 98, "on_the_dopant_percent": 1.6, "mostly_in_its_shell": "d", "on_the_replaced_atom_when_undoped_percent": 0.8}, "scattering_potential_for_holes_eV_ang3": 31.0}, "LAK, a meta-GGA made for gaps and bonding": {"k_mesh": "6×6×6, shifted off Γ", "spin": "It was run without spin.", "outcome": "Each dopant gives 1 free hole to the host's valence band, or 5.6×10²⁰ cm⁻³.", "gap_change_eV": -0.007, "conduction_edge": {"shift_eV": 0.05, "weight_kept_percent": 100, "on_the_dopant_percent": 1.2}, "valence_edge": {"shift_eV": 0.057, "weight_kept_percent": 99, "on_the_dopant_percent": 1.4}, "free_holes": {"with_the_dopant": {"fermi_level_below_the_valence_edge_eV": 0.172, "fermi_level_below_the_conduction_edge_eV": 0.758, "absorption_edge's_rise_eV": 0.321, "optical_mass_in_electron_masses": 0.486, "unscreened_plasma_energy_eV": 1.25}, "undoped_in_a_uniform_background": {"gap_change_eV": 0.004, "fermi_level_below_the_valence_edge_eV": 0.175, "absorption_edge's_rise_eV": 0.335, "optical_mass_in_electron_masses": 0.483, "unscreened_plasma_energy_eV": 1.26}, "undoped_with_rigid_bands": {"fermi_level_below_the_valence_edge_eV": 0.176, "absorption_edge's_rise_eV": 0.331, "optical_mass_in_electron_masses": 0.481, "unscreened_plasma_energy_eV": 1.26, "states_at_the_fermi_level_per_eV_cm3": 4.9e+21}}, "band_at_the_fermi_surface": {"slope_over_the_undoped_band's": 0.99, "at_each_pair_of_k_points": [0.99, 0.99, 0.99, 0.99], "with_only_the_seven_nearest_put_down_to_the_array": 0.98, "with_the_array's_own_slowing": 0.98, "weight_kept_percent": 98, "on_the_dopant_percent": 1.6, "mostly_in_its_shell": "d", "on_the_replaced_atom_when_undoped_percent": 0.8}, "scattering_potential_for_holes_eV_ang3": 30.0}}, "run_times": ["PBEsol relaxation of a doped cell in VASP, 6 runs (64 atoms): 181 to 321 s each on 16 vCPUs (AMD EPYC).", "r²SCAN relaxation of a doped cell in VASP, 2 runs (64 atoms): 1,222 to 4,802 s each on 32 vCPUs (AMD EPYC).", "r²SCAN bands of the doped cell in VASP (64 atoms): 1,426 s on 32 vCPUs (Intel Xeon).", "r²SCAN stress of the doped cell in VASP (64 atoms): 2,171 s on 32 vCPUs (Intel Xeon).", "r²SCAN stress of the undoped cell in VASP (64 atoms): 1,606 s on 32 vCPUs (AMD EPYC).", "r²SCAN bands of the undoped cell in VASP (64 atoms): 2,190 s on 32 vCPUs (AMD EPYC).", "r²SCAN bands of the undoped cell with carriers in a uniform background in VASP (64 atoms): 1,220 s on 32 vCPUs (AMD EPYC).", "TASK bands of the doped cell in VASP (64 atoms): 2,013 s on 32 vCPUs (AMD EPYC).", "TASK bands of the undoped cell in VASP (64 atoms): 3,173 s on 32 vCPUs (AMD EPYC).", "TASK bands of the undoped cell with carriers in a uniform background in VASP (64 atoms): 1,804 s on 32 vCPUs (AMD EPYC).", "LAK bands of the doped cell in VASP (64 atoms): 1,240 s on 32 vCPUs (Intel Xeon).", "LAK bands of the undoped cell in VASP (64 atoms): 2,743 s on 32 vCPUs (Intel Xeon).", "LAK bands of the undoped cell with carriers in a uniform background in VASP (64 atoms): 2,039 s on 32 vCPUs (AMD EPYC).", "HSE06 bands of the doped cell in VASP (64 atoms): 11,430 s on 32 vCPUs (AMD EPYC).", "HSE06 bands of the undoped cell in VASP (64 atoms): 10,784 s on 32 vCPUs (AMD EPYC).", "HSE06 bands of the undoped cell with carriers in a uniform background in VASP (64 atoms): 10,832 s on 32 vCPUs (AMD EPYC)."]}